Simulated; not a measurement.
{"formula": "MgAgSb", "space_group": "I-4c2", "property": "point defect", "of": {"defect": "Al on Mg's site"}, "method": {"name": "DD-RSH-CAM supercell at one k-point, with the atoms held where r²SCAN left them after a search in PBEsol, and corrected for its size", "program": "VASP 6.6.1, with our DFT code for the band gap and the permittivities, and pydefect 0.10.1 for the correction", "known_error": "Seventeen donors' levels were 0.19 eV from measured ones on average, but the six deeper than 0.1 eV were 0.4 off and the worst 1.7."}, "notes": ["Charges from +1 to −1 were calculated, in a supercell of 96 atoms whose images lie 13.0 Å apart. There, at one mean-value k-point, away from Γ, VASP relaxed ten defect structures with PBEsol, and then, with r²SCAN, the best at each charge that the defect held. A relaxation stops, often at its first step in the second functional, once it is predicted to gain under 4 meV more in the first or 8 meV in the second, and that gain is counted. One that runs out of steps may have up to 50 meV left. The size correction (after Kumagai and Oba) uses a static permittivity of 31 to 32 by axis.", "Only the nearest neighbours are listed, so longer bonds may be left out.", "A shallow level's depth isn't the hybrid's own, since the model takes its mass and permittivity from the study in r²SCAN."], "caution": "Some of these results are doubtful; see the notes after them.", "values": {"host_band_gap_eV": 0.15, "stable_charges": [1, 0], "further_charges_may_be_stable": true, "transition_levels": [{"charges": "+1/0", "above_valence_band_eV": 0.15, "below_conduction_band_eV": 0.0, "kind": "shallow donor"}]}, "structure": {"cell": {"a": 9.221, "c": 12.653}, "sites": [["Mg", "16i", 0.0276, 0.2809, 0.1133], ["Ag", "4a", 0, 0, 0.25], ["Ag", "4b", 0, 0, 0], ["Ag", "8e", 0.2801, 0.2801, 0.25], ["Sb", "16i", 0.0267, 0.2661, 0.3832]], "relaxed_in": "r²SCAN", "starting_structure": "a measured one from the Crystallography Open Database"}, "ground_state": {"method": "r²SCAN", "program": "our DFT code", "energy_above_hull_meV_per_atom": 23, "magnetic_order": "none"}, "notes_on_the_results": {"notes": ["VASP then ran DD-RSH-CAM on two of the defect's structures and on the perfect cell, with the atoms held. Those are the states that were stable in r²SCAN or might become so, and the hybrid hasn't tested any other charge. The valence-band top is the perfect cell's highest level, moved by r²SCAN's step from its k-point to the true top, and the gap of 0.2 eV is DD-RSH-CAM's by our DFT code. These values leave out spin–orbit coupling, which hardly changes the ground state's gap. DD-RSH-CAM's share of exact exchange falls from 100% at short range to 5% at long range, which is the inverse of the crystal's electronic permittivity, and is half way between at 0.4 Å.", "As the Fermi level rises through the gap, the defect's charge goes from +1 to 0. (+1/0) is shallow: no deeper state of its electron was found, and a hydrogen-like model with a calculated band mass of 0.27 free-electron masses binds it by under 0.01 eV. No negative state was found to be stable in the gap.", "Counting from the valence-band top, the study from r²SCAN's energies, in HSE06's gap of 0.3 eV, has (+1/0) shallow, under 0.01 eV from the conduction-band bottom by a hydrogen-like model.", "At a charge of +1, it has 4 Ag at 2.80 to 2.99 Å and 5 Sb at 2.86 to 3.50 Å, where Mg had 4 Ag at 2.90 to 3.12 Å and 5 Sb at 2.96 to 3.42 Å.", "In DD-RSH-CAM some of the charge is in a band at a charge of 0, so that state is left out.", "At a charge of −1 the extra electrons spread widely from each of the search's usual starting structures that settled in PBEsol, whose conduction band lies too low. So four distorted starting structures were relaxed again at a k-point where that band lies 0.37 eV higher. None gave a settled structure with those electrons localised in the gap. A DX centre isn't ruled out.", "These further numbers aren't settled. A state at a charge of 0 isn't counted, since some of the charge is in a band. If it is counted, then by DD-RSH-CAM's own states, at +1 and 0, (+1/0) lies 0.14 eV inside the conduction band. The energy of so spread an electron depends on the cell. At its one k-point, the perfect crystal's lowest empty level lies 0.38 eV above the conduction-band bottom, and the electron gains up to 0.07 eV by exchange with itself.", "Another form of this crystal is 3 meV per atom lower, so this one may be unstable to a distortion that this supercell can't hold.", "The remaining notes are on the crystal's structure and ground state.", "In r²SCAN, a gap as narrow as this crystal's is often half the real one, or less."]}, "run_times": {"this_property": ["Our DFT code, r²SCAN DFPT permittivity and Born charges with their ground state (24 atoms, 75 k-points, 8×8×8 k-mesh for the density and further k-points of its own for the field's response): 20 min on 16 vCPUs (Intel Xeon).", "Our DFT code, RPA@r²SCAN dielectric matrix at one q-point with its ground state (24 atoms, 1 k-point, 2,244 empty bands, 100 eV screening cutoff): 3.8 min on 16 vCPUs (Intel Xeon).", "Our DFT code, DD-RSH-CAM single point (24 atoms, 3×3×3 k-mesh): 4.5 min on 16 vCPUs (Intel Xeon).", "Our DFT code, DD-RSH-CAM's screened stand-in single point with band energies, 3 runs (24 atoms, 3×3×3 k-mesh): from 1.9 min (bands at 4 k-points) to 16 min (bands at 10 k-points) on 32 vCPUs, summing to 21 min.", "Our DFT code, r²SCAN single point (24 atoms, 16 k-points): 24 s on 4 vCPUs (Intel Xeon).", "Our DFT code, HSE06 single point with band energies, 3 runs (24 atoms, 3×3×3 k-mesh): from 3.2 min (bands at 4 k-points) to 5.4 min (bands at 10 k-points) on 32 vCPUs (Intel Xeon), summing to 14 min.", "Our DFT code, r²SCAN single point with band energies (24 atoms, 75 k-points, bands at 4 k-points): 71 s on 4 vCPUs (Intel Xeon).", "Our DFT code, r²SCAN DFPT Γ-point phonons, permittivity and Born charges with their ground state (24 atoms, 75 k-points, 8×8×8 k-mesh for the density and further k-points of its own for the field's response): 21 min on 16 vCPUs (Intel Xeon).", "pydefect, finite-size charge corrections, 10 runs: 1 to 2 s each on 4 vCPUs, summing to 19 s.", "Its runs, timed or not, include those on the perfect crystal, and the semilocal search for the defect's structures."]}}